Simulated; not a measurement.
{"film": "amorphous InGaZnO₄ of low density (5.24 g/cm³)", "defect": "one H in an oxygen vacancy", "method": "Plane-wave PAW DFT in VASP 6.6.1, with the potentials In_d, Ga_d_GW, Zn, O and H, at 450 eV, in a periodic amorphous cell of about 72 metal atoms, made self-consistent at the one k-point (¼, ¼, ¼). Each run begins with a rough one in PBEsol, which in a charged cell gives a BRMIX warning, as it starts from neutral atoms. Every run is a single point at a structure that r²SCAN relaxed in our DFT code, in a cell that a learned potential had quenched. A defect's structure is a minimum from a search about one site. It needn't be the lowest there, nor its charge the stable one. The cell has one defect for about 100 O, and a uniform background cancels any charge. Its O are matched to the perfect film's by the least movement, which also names any vacant site, and a distance from the defect is from the nearest of that site and its H. r²SCAN and LAK are meta-GGAs, and HSE06 is a screened hybrid. A quadrupole coupling, as NMR sees it, is C_Q = eQV_zz/h, where V_zz is the largest principal value in size of the electric field gradient at the nucleus, with the atoms at rest and no spin. η is that tensor's asymmetry, from 0 to 1, and near 1 the sign of C_Q means little. Q is 2.85783 for ²H, −25.58 for ¹⁷O, 772 for ¹¹⁵In, 107 for ⁷¹Ga and 122 for ⁶⁷Zn, in mb (Pyykkö, Mol. Phys. 116, 1328, 2018), the last good to 8%. The cores are frozen, so their polarisation is left out. The atoms described are any H, any hydroxyl's O, the nearest metal to any H on metal and, where electrons are trapped, the nearby metal or pair of metals whose spheres gain most s electrons in r²SCAN. Beside an H, those must also match the metals that hold the electrons in our DFT code. If that leaves no O or no metal, the most changed one is added, which is that within 4 Å whose 1s level the defect moves most, up or down. In, Ga and Zn count as bonded to O within 2.65, 2.35 and 2.5 Å, and to H within 2.45, 2.2 and 2.25, and H to O within 1.3. Sites with no such form, which can be most of them, give no value. Two sites that lead to one form count once, and a quantity is over those that have it in all its methods.", "film's_making": "The film is modelled by 8 cubic, periodic and stoichiometric cells of 168 atoms, with no surface and no hydrogen of their own. A learned potential cooled each from a melt, at 10 K/ps from 1,900 to 700 K, in a swollen box that it then released, which left it less dense, with wider voids. r²SCAN relaxed the cells to zero pressure, though a cube keeps a shear stress of about 1 GPa, and aged them: it put a vacancy (neutral, and +2) or a proton at each O, or a hydride beside each metal atom, relaxed, undid that and relaxed again, and kept any form that was over 0.04 eV lower with no O–O or metal–metal bond. A wider search can still find lower ones. A sputtered or ALD film isn't made so, and its structure may differ.", "known_errors": "Against PySCF's r²SCAN with all electrons in 11 small molecules, the gradients at In, Ga and Zn were on average 10 to 12% too small with the usual potentials, and 2 to 4% with semicore ones, which free the next s and p shells. With either they were about 4% too small at O, and 3% too large at H. In four cells of amorphous InGaZnO₄, semicore potentials raised In's by 10%, Ga's by 9% and Zn's by 4%. No value here is corrected for that. In five defects' cells with the usual potentials, a cutoff of 600 eV or four k-points moved an element's in r²SCAN by under 1% on average. No larger cell was tried, and no second code has repeated a film.", "lab_check": "Against seven measured couplings of Zn, Ga and O in crystalline oxides and hydroxides, r²SCAN's median miss was 20%, which misses our bar of 15%, LAK's 20% and HSE06's 18%. r²SCAN's were 20 to 26% too small at three Ga, 43% at the one Zn, and up to 17% too large at three O. With semicore potentials, which we tried afterwards, its median miss was 18%. We found none at In or H, or in a film.", "summary_of": "Quadrupole couplings", "density_g/cm³": 5.24, "cells": 8, "the size of ²H's C_Q at an H on metal at charge +1, in MHz": {"values": 24, "how_many_of_those_are_of_a_form_that": {"relaxes to another structure in HSE06": 3, "lies over another that a wider search found at its site": 2, "leaves a lasting rearrangement of the film": 6}, "mean": {"r²SCAN": 0.068, "LAK": 0.071, "HSE06": 0.07}, "standard_deviation": {"r²SCAN": 0.014, "LAK": 0.015, "HSE06": 0.015}, "least": {"r²SCAN": 0.044, "LAK": 0.046, "HSE06": 0.045}, "most": {"r²SCAN": 0.094, "LAK": 0.097, "HSE06": 0.097}, "mean_by_the_atom's_neighbours,_or_for_a_hydroxyl's_H_by_its_O's": {"Ga (4 values)": {"r²SCAN": 0.073, "LAK": 0.077, "HSE06": 0.074}, "Ga2 (3 values)": {"r²SCAN": 0.073, "LAK": 0.076, "HSE06": 0.076}, "GaZn (7 values)": {"r²SCAN": 0.081, "LAK": 0.084, "HSE06": 0.084}, "In2 (3 values)": {"r²SCAN": 0.058, "LAK": 0.06, "HSE06": 0.059}, "InZn (7 values)": {"r²SCAN": 0.055, "LAK": 0.057, "HSE06": 0.057}}}, "the size of ²H's C_Q at an H on metal at charge −1 (with two electrons trapped on metals), in MHz": {"values": 30, "how_many_of_those_are_of_a_form_that": {"is shallow in r²SCAN, and may ionise in a larger cell": 12, "is of a sort that in HSE06 is almost never as stable as charge +1, except in Ga-rich films with no In": 30, "lies over another that a wider search found at its site": 13, "leaves a lasting rearrangement of the film": 3}, "mean": {"r²SCAN": 0.067, "LAK": 0.069, "HSE06": 0.068}, "standard_deviation": {"r²SCAN": 0.015, "LAK": 0.015, "HSE06": 0.015}, "least": {"r²SCAN": 0.04, "LAK": 0.042, "HSE06": 0.041}, "most": {"r²SCAN": 0.094, "LAK": 0.098, "HSE06": 0.098}, "mean_by_the_atom's_neighbours,_or_for_a_hydroxyl's_H_by_its_O's": {"Ga (4 values)": {"r²SCAN": 0.077, "LAK": 0.081, "HSE06": 0.078}, "GaZn (10 values)": {"r²SCAN": 0.07, "LAK": 0.073, "HSE06": 0.072}, "InZn (7 values)": {"r²SCAN": 0.06, "LAK": 0.062, "HSE06": 0.062}, "Zn2 (3 values)": {"r²SCAN": 0.068, "LAK": 0.07, "HSE06": 0.07}}}, "the size of ¹¹⁵In's C_Q at a metal with a share of the trapped electrons at charge −1 (with two electrons trapped on metals), in MHz": {"values": 28, "how_many_of_those_are_of_a_form_that": {"is shallow in r²SCAN, and may ionise in a larger cell": 13, "is of a sort that in HSE06 is almost never as stable as charge +1, except in Ga-rich films with no In": 28, "lies over another that a wider search found at its site": 12, "leaves a lasting rearrangement of the film": 3}, "mean": {"r²SCAN": 294, "LAK": 299, "HSE06": 314}, "standard_deviation": {"r²SCAN": 95, "LAK": 94, "HSE06": 98}, "least": {"r²SCAN": 132, "LAK": 138, "HSE06": 150}, "most": {"r²SCAN": 542, "LAK": 537, "HSE06": 572}, "mean_by_the_atom's_neighbours,_or_for_a_hydroxyl's_H_by_its_O's": {"3 O (12 values)": {"r²SCAN": 303, "LAK": 307, "HSE06": 323}, "4 O (12 values)": {"r²SCAN": 312, "LAK": 320, "HSE06": 334}}}, "the size of ¹¹⁵In's C_Q at the nearest metal to an H on metal at charge +1, in MHz": {"values": 4, "how_many_of_those_are_of_a_form_that": {"lies over another that a wider search found at its site": 1, "leaves a lasting rearrangement of the film": 1}, "mean": {"r²SCAN": 252, "LAK": 249, "HSE06": 265}, "standard_deviation": {"r²SCAN": 49, "LAK": 48, "HSE06": 53}, "least": {"r²SCAN": 206, "LAK": 203, "HSE06": 216}, "most": {"r²SCAN": 317, "LAK": 312, "HSE06": 333}}, "the size of ¹⁷O's C_Q at the most changed O within 4 Å at charge +1, in MHz": {"values": 24, "how_many_of_those_are_of_a_form_that": {"relaxes to another structure in HSE06": 3, "lies over another that a wider search found at its site": 2, "leaves a lasting rearrangement of the film": 6}, "mean": {"r²SCAN": 4.3, "LAK": 4.02, "HSE06": 4.45}, "standard_deviation": {"r²SCAN": 1.24, "LAK": 1.14, "HSE06": 1.27}, "least": {"r²SCAN": 1.95, "LAK": 1.87, "HSE06": 2.05}, "most": {"r²SCAN": 6.66, "LAK": 6.16, "HSE06": 6.9}, "mean_by_the_atom's_neighbours,_or_for_a_hydroxyl's_H_by_its_O's": {"GaZn2 (5 values)": {"r²SCAN": 4.86, "LAK": 4.52, "HSE06": 5.01}, "InGaZn (6 values)": {"r²SCAN": 5.06, "LAK": 4.73, "HSE06": 5.23}}}, "the size of ¹⁷O's C_Q at the most changed O within 4 Å at charge −1 (with two electrons trapped on metals), in MHz": {"values": 30, "how_many_of_those_are_of_a_form_that": {"is shallow in r²SCAN, and may ionise in a larger cell": 12, "is of a sort that in HSE06 is almost never as stable as charge +1, except in Ga-rich films with no In": 30, "lies over another that a wider search found at its site": 13, "leaves a lasting rearrangement of the film": 3}, "mean": {"r²SCAN": 3.82, "LAK": 3.55, "HSE06": 3.98}, "standard_deviation": {"r²SCAN": 1.28, "LAK": 1.16, "HSE06": 1.33}, "least": {"r²SCAN": 1.51, "LAK": 1.43, "HSE06": 1.6}, "most": {"r²SCAN": 6.08, "LAK": 5.63, "HSE06": 6.31}, "mean_by_the_atom's_neighbours,_or_for_a_hydroxyl's_H_by_its_O's": {"Ga2Zn (3 values)": {"r²SCAN": 4.53, "LAK": 4.3, "HSE06": 4.65}, "GaZn2 (3 values)": {"r²SCAN": 4.74, "LAK": 4.38, "HSE06": 4.92}, "In2Ga (4 values)": {"r²SCAN": 5.1, "LAK": 4.71, "HSE06": 5.33}, "In2Zn2 (4 values)": {"r²SCAN": 2.51, "LAK": 2.33, "HSE06": 2.62}, "InGa2 (3 values)": {"r²SCAN": 4.31, "LAK": 3.99, "HSE06": 4.52}, "InGaZn (5 values)": {"r²SCAN": 4.81, "LAK": 4.39, "HSE06": 5.02}}}, "the size of ⁶⁷Zn's C_Q at a metal with a share of the trapped electrons at charge −1 (with two electrons trapped on metals), in MHz": {"values": 11, "how_many_of_those_are_of_a_form_that": {"lies over another that a wider search found at its site": 5, "is of a sort that in HSE06 is almost never as stable as charge +1, except in Ga-rich films with no In": 11, "is shallow in r²SCAN, and may ionise in a larger cell": 2}, "mean": {"r²SCAN": 21.1, "LAK": 21.6, "HSE06": 22.0}, "standard_deviation": {"r²SCAN": 10.9, "LAK": 11.2, "HSE06": 11.3}, "least": {"r²SCAN": 9.0, "LAK": 9.1, "HSE06": 9.3}, "most": {"r²SCAN": 46.0, "LAK": 47.0, "HSE06": 47.5}, "mean_by_the_atom's_neighbours,_or_for_a_hydroxyl's_H_by_its_O's": {"2 O and 1 H (3 values)": {"r²SCAN": 26.4, "LAK": 27.0, "HSE06": 27.5}, "3 O (7 values)": {"r²SCAN": 15.2, "LAK": 15.7, "HSE06": 16.1}}}, "the size of ⁶⁷Zn's C_Q at the nearest metal to an H on metal at charge +1, in MHz": {"values": 7, "how_many_of_those_are_of_a_form_that": {"leaves a lasting rearrangement of the film": 3, "relaxes to another structure in HSE06": 1}, "mean": {"r²SCAN": 19.3, "LAK": 19.5, "HSE06": 19.9}, "standard_deviation": {"r²SCAN": 6.0, "LAK": 6.0, "HSE06": 6.1}, "least": {"r²SCAN": 12.6, "LAK": 12.9, "HSE06": 13.2}, "most": {"r²SCAN": 30.8, "LAK": 31.0, "HSE06": 31.4}}, "the size of ⁶⁷Zn's C_Q at the nearest metal to an H on metal at charge −1 (with two electrons trapped on metals), in MHz": {"values": 12, "how_many_of_those_are_of_a_form_that": {"lies over another that a wider search found at its site": 5, "is of a sort that in HSE06 is almost never as stable as charge +1, except in Ga-rich films with no In": 12, "is shallow in r²SCAN, and may ionise in a larger cell": 4}, "mean": {"r²SCAN": 25.7, "LAK": 26.0, "HSE06": 26.3}, "standard_deviation": {"r²SCAN": 11.4, "LAK": 11.5, "HSE06": 11.6}, "least": {"r²SCAN": 13.3, "LAK": 13.7, "HSE06": 13.8}, "most": {"r²SCAN": 51.8, "LAK": 52.3, "HSE06": 52.8}, "mean_by_the_atom's_neighbours,_or_for_a_hydroxyl's_H_by_its_O's": {"2 O and 1 H (3 values)": {"r²SCAN": 30.7, "LAK": 31.0, "HSE06": 31.1}, "3 O and 1 H (9 values)": {"r²SCAN": 24.0, "LAK": 24.4, "HSE06": 24.7}}}, "the size of ⁷¹Ga's C_Q at a metal with a share of the trapped electrons at charge −1 (with two electrons trapped on metals), in MHz": {"values": 11, "how_many_of_those_are_of_a_form_that": {"lies over another that a wider search found at its site": 5, "is of a sort that in HSE06 is almost never as stable as charge +1, except in Ga-rich films with no In": 11, "is shallow in r²SCAN, and may ionise in a larger cell": 3}, "mean": {"r²SCAN": 20.7, "LAK": 21.6, "HSE06": 21.7}, "standard_deviation": {"r²SCAN": 8.4, "LAK": 8.5, "HSE06": 8.5}, "least": {"r²SCAN": 8.0, "LAK": 8.6, "HSE06": 8.6}, "most": {"r²SCAN": 33.6, "LAK": 35.1, "HSE06": 34.9}}, "the size of ⁷¹Ga's C_Q at the nearest metal to an H on metal at charge +1, in MHz": {"values": 13, "how_many_of_those_are_of_a_form_that": {"relaxes to another structure in HSE06": 2, "lies over another that a wider search found at its site": 1, "leaves a lasting rearrangement of the film": 2}, "mean": {"r²SCAN": 15.5, "LAK": 15.4, "HSE06": 16.1}, "standard_deviation": {"r²SCAN": 5.2, "LAK": 5.1, "HSE06": 5.3}, "least": {"r²SCAN": 4.9, "LAK": 4.9, "HSE06": 5.2}, "most": {"r²SCAN": 23.6, "LAK": 23.3, "HSE06": 24.1}}, "the size of ⁷¹Ga's C_Q at the nearest metal to an H on metal at charge −1 (with two electrons trapped on metals), in MHz": {"values": 16, "how_many_of_those_are_of_a_form_that": {"is shallow in r²SCAN, and may ionise in a larger cell": 7, "is of a sort that in HSE06 is almost never as stable as charge +1, except in Ga-rich films with no In": 16, "lies over another that a wider search found at its site": 7, "leaves a lasting rearrangement of the film": 3}, "mean": {"r²SCAN": 16.9, "LAK": 16.8, "HSE06": 17.4}, "standard_deviation": {"r²SCAN": 7.3, "LAK": 7.3, "HSE06": 7.6}, "least": {"r²SCAN": 5.0, "LAK": 4.8, "HSE06": 5.0}, "most": {"r²SCAN": 31.0, "LAK": 30.6, "HSE06": 32.6}, "mean_by_the_atom's_neighbours,_or_for_a_hydroxyl's_H_by_its_O's": {"3 O and 1 H (13 values)": {"r²SCAN": 17.6, "LAK": 17.5, "HSE06": 18.2}, "4 O and 1 H (3 values)": {"r²SCAN": 13.8, "LAK": 13.9, "HSE06": 14.1}}}}